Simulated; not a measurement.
{"formula": "Cs3NaSe2", "space_group": "Ibam", "property": "refractive index and optical absorption", "method": {"name": "r²SCAN+rVV10 by independent particles, moved to HSE06's gap, without excitons, local fields, phonons or spin–orbit coupling", "program": "dft", "known_error": "In our tests on 54 crystals with direct gaps over 1.2 eV, it missed the refractive index measured below the gap by 3% on average, while Abbe numbers were about a quarter too high, and absorption near the edge was often only half the measured."}, "notes": ["The onsets share the error of HSE06's gap. In our tests on 150 semiconductors to which it gave 1 to 4 eV, HSE06 missed the measured gap by 0.3 eV on average, and was up to about 1 eV too narrow in ionic ones.", "The remaining notes are on the crystal's structure and ground state.", "The gap in r²SCAN+rVV10 is typically 20 to 30% too narrow, by our tests."], "structure": {"cell": {"a": 8.18, "b": 15.948, "c": 7.31}, "sites": [["Cs", "4a", 0, 0, 0.25], ["Cs", "8j", 0.2115, 0.324, 0], ["Na", "4b", 0.5, 0, 0.25], ["Se", "8j", 0.2015, 0.6061, 0]], "relaxed_in": "r²SCAN+rVV10", "starting_structure": "a calculated one from the Alexandria database"}, "values": {"refractive_index_at_long_wavelengths": 1.96, "electronic_permittivity": 3.86, "refractive_index_at_589_nm": 2.07, "refractive_index_at_589_nm_by_polarisation": {"along a": 2.11, "along b": 2.06, "along c": 2.04}, "birefringence_at_long_wavelengths": 0.047, "birefringence_at_589_nm": 0.071, "abbe_number": 11, "onset_of_direct_absorption_at_1_per_μm_eV": 3.04, "onset_above_band_gap_eV": 0.26, "onset_of_direct_absorption_at_10_per_μm_eV": 3.73, "direct_absorption_at_589_nm_per_μm": 0, "efficiency_of_an_ideal_solar_cell_0.5_μm_thick_by_direct_absorption_percent": 3.8}, "ground_state": {"method": "r²SCAN+rVV10", "program": "dft", "energy_above_hull_meV_per_atom": 50, "magnetic_order": "none"}, "notes_on_the_results": {"notes": ["Every transition is moved up by 0.49 eV, which makes the least direct gap 2.82 eV, as in HSE06. The band gap in HSE06 is 2.78 eV, and without phonons nothing is absorbed between the two.", "The transition across r²SCAN+rVV10's least direct gap, at Γ, is forbidden or nearly so: its Kane energy 2|p|²/m is under 0.01 eV. The first transition at that point whose mean Kane energy is 1 eV or more lies 0.21 eV higher.", "The polarisations' onsets lie close together: their spread, from where one reaches 1 per μm to where all do, is 0.04 eV.", "Up to 10 eV, the mean ε₂, smoothed by 0.1 eV, has peaks of 4.0 at 4.4 eV, 6.5 at 5.4 eV and 1.8 at 9.2 eV.", "Sunlight (AM1.5G) offers 3.2 mA/cm² above the band gap of 2.78 eV, of which a film 500 nm thick on a mirror, with no reflection at its front, absorbs 1.7. With only the radiative loss of a perfect absorber with that gap, a film's efficiency would be 3.8%."]}, "run_times": {"this_property": ["HSE06 single point with band energies (12 atoms, 32 k-points, bands at 4 k-points): 27 s on 32 vCPUs (Intel Xeon).", "r²SCAN+rVV10 single point with independent-particle optics (12 atoms, 32 k-points, 148 bands, k·p interpolation between the k-points): 41 s on 4 vCPUs (AMD EPYC).", "r²SCAN+rVV10 single point with independent-particle optics (12 atoms, 32 k-points, 1 k-point for the optics, 27 empty bands): 25 s on 4 vCPUs (AMD EPYC).", "Together these used 19 vCPU-minutes."]}}